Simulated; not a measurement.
{"formula": "P", "space_group": "Cmce", "property": "phonon spectrum", "method": {"name": "harmonic phonons by finite displacements in r²SCAN+rVV10", "program": "The DFT code for the forces and phonopy 4.13 for the interpolation, with our own scripts for the force constants and sums", "known_error": "In our tests on crystals that r²SCAN makes metals without moments, the entropy at 298 K was typically 2% from the measured one and at worst 13% too low (13 crystals), the highest optical frequency at Γ, without any longitudinal shift, typically 4% and at worst 14% (14), and the zone's boundary wasn't tested."}, "notes": ["The force constants are from frozen waves at 6 distinct wavevectors, on a superlattice that is at least 6 Å across. The softest waves were calculated again with more k-points.", "The electrons are smeared by 0.15 eV, which weakens any anomaly that comes from the Fermi surface.", "The sums over the modes are given whether or not the crystal survives to each temperature, and leave out anharmonicity, thermal expansion and the electrons' part.", "The k-points can move a metal's low modes far: in our tests a denser mesh raised one by half in one metal, and made a large imaginary one real in another.", "An instability that the Fermi surface causes between the calculated wavevectors could be missed, as could a weak one to a uniform strain.", "The Debye temperature is that of a Debye spectrum with the same mean frequency, and can lie far from the usual one, which rests on the sound waves.", "The dispersion's lines are in the reciprocal axes of the conventional cell, and run from Γ up to the wave that doubles the primitive cell. A point with * is interpolated, which is least sure for the lowest branches, and can make a real mode imaginary. On a superlattice under 10 Å across, a low mode with * can be off by half or more, as one was in our test of HfVGe.", "Wavevectors q are in the reciprocal axes of the conventional cell."], "caution": "Some of these results are doubtful; see the notes after them.", "structure": {"cell": {"a": 3.302, "b": 10.695, "c": 4.467}, "sites": [["P", "8f", 0, 0.0991, 0.0851]], "relaxed_in": "r²SCAN+rVV10", "starting_structure": "a measured one from the Crystallography Open Database"}, "values": {"has_imaginary_modes": null, "highest_frequency_cm-1": 477, "optical_frequencies_at_gamma_cm-1": [139, 197, 234, 353, 431, 433, 443, 469, 477], "frequencies_at_zone_boundary_cm-1": {"q = (1, 0, 0)": [15, 49, 82, 172, 196, 224, 355, 424, 437, 442, 468, 477], "q = (0, 0, 1/2)": [77, 77, 145, 145, 201, 201, 416, 416, 436, 436, 464, 464], "q = (1, 0, 1/2)": [93, 93, 143, 143, 208, 208, 412, 412, 438, 438, 465, 465], "q = (1/2, 1/2, 1/2)": [131, 131, 144, 144, 278, 278, 370, 370, 431, 431, 443, 443], "q = (1/2, 1/2, 0)": [140, 140, 204, 204, 238, 238, 384, 384, 420, 420, 432, 432]}, "dispersion_cm-1": {"(ζ, 0, 0)": {"ζ = 0": [0, 0, 0, 139, 197, 234, 353, 431, 433, 443, 469, 477], "ζ = 1/4*": [80, 91, 161, 164, 213, 252, 353, 419, 430, 443, 445, 446], "ζ = 1/2*": [138, 142, 202, 206, 236, 240, 382, 386, 419, 422, 430, 433], "ζ = 3/4*": [96, 102, 166, 181, 203, 254, 355, 415, 433, 442, 443, 447], "ζ = 1": [15, 49, 82, 172, 196, 224, 355, 424, 437, 442, 468, 477]}, "(0, ζ, 0)": {"ζ = 0": [0, 0, 0, 139, 197, 234, 353, 431, 433, 443, 469, 477], "ζ = 1/4*": [5, 18, 31, 144, 197, 233, 353, 430, 433, 443, 469, 477], "ζ = 1/2*": [10, 34, 58, 155, 197, 230, 354, 427, 434, 443, 468, 477], "ζ = 3/4*": [13, 45, 76, 167, 197, 226, 355, 425, 436, 442, 468, 477], "ζ = 1": [15, 49, 82, 172, 196, 224, 355, 424, 437, 442, 468, 477]}, "(0, 0, ζ)": {"ζ = 0": [0, 0, 0, 139, 197, 234, 353, 431, 433, 443, 469, 477], "ζ = 1/8*": [33, 37, 41, 142, 194, 232, 360, 431, 433, 443, 468, 476], "ζ = 1/4*": [59, 61, 80, 156, 184, 227, 378, 430, 433, 441, 466, 471], "ζ = 3/8*": [72, 73, 115, 168, 179, 217, 399, 426, 434, 438, 464, 467], "ζ = 1/2": [77, 77, 145, 145, 201, 201, 416, 416, 436, 436, 464, 464]}}, "density_of_states": {"bin_width_cm-1": 25, "percent_of_modes": [0, 1, 3, 6, 4, 8, 6, 6, 6, 4, 5, 1, 0, 0, 6, 5, 7, 25, 7, 0]}, "mean_frequency_cm-1": 293, "debye_temperature_of_the_mean_frequency_K": 563, "widest_gap_cm-1": 74, "branch_groups": [{"branches": 6, "range_cm-1": [0, 278]}, {"branches": 6, "range_cm-1": [352, 477]}], "zero_point_energy_meV_per_atom": 54.6, "vibrational_free_energy_meV_per_atom": {"50 K": 54, "100 K": 52, "200 K": 41, "298 K": 22, "600 K": -76, "1000 K": -262}, "vibrational_entropy_J_per_K_mol_atoms": {"50 K": 1.8, "100 K": 6.0, "200 K": 15.1, "298 K": 22.6, "600 K": 38.4, "1000 K": 50.7}, "isochoric_heat_capacity_J_per_K_mol_atoms": {"50 K": 3.6, "100 K": 9.1, "200 K": 17.1, "298 K": 20.7, "600 K": 23.7, "1000 K": 24.5}, "isochoric_specific_heat_at_298_K_J_per_g_K": 0.667, "mean_on_site_force_constant_N_per_m": {"P": 193}, "rms_displacement_along_one_axis_at_298_K_Å": null, "rms_displacement_along_one_axis_at_0_K_Å": null, "rms_displacement_by_axis_at_298_K_Å": null}, "measured": ["The measured heat capacity is 21.55 J/(K·mol of atoms), at 298 K (quoted by Bonometti et al., RSC Advances, 2025).", "The measured standard entropy is 22.59 J/(K·mol of atoms), at 298 K (quoted by Bonometti et al., RSC Advances, 2025).", "The measured highest Raman-active phonon that isn't an LO mode is 467 cm⁻¹, by Raman scattering, on exfoliated flakes (Liu et al., arXiv:1505.07061, 2015).", "A measured heat capacity is at constant pressure, and so tends to lie above one at constant volume. It also includes any share of the spins and of the conduction electrons.", "A measured entropy includes any share of the spins and of the conduction electrons, and what expansion adds, which a value at a fixed volume leaves out.", "A measured frequency includes anharmonicity, which a harmonic one leaves out, and a mode that the measurement doesn't see can lie higher.", "Measured: Debye temperature 306 K (single crystal, calorimetric, relaxation calorimetry).", "Measured: heat capacity 21.55 J/(mol K) (298 K, calorimetry).", "Measured: heat capacity 22 J/(mol K) (black, 298 K).", "Measured: heat capacity 21.55 J/(mol K), or 21.55 J/(K·mol of atoms) (298 K, calorimetry).", "Measured: highest zone-centre phonon 467 cm⁻¹ (orthorhombic A17 black phosphorus, Raman).", "Measured: standard entropy 22.8 J/(K·mol of atoms) (black, 298 K).", "Measured: standard entropy 22.8 J/(mol K), or 22.8 J/(K·mol of atoms) (black, 298 K).", "Measured: standard entropy 22.8 J/(mol K) (black, 298 K)."], "ground_state": {"method": "r²SCAN+rVV10", "program": "dft", "energy_above_hull_meV_per_atom": 0, "magnetic_order": "none"}, "notes_on_the_results": {"notes": ["The zone's boundary is listed only where a wave doubles the cell. The softest mode there moves the atoms mostly along c.", "A mode at Γ or on the zone's boundary is too soft, beside the calculation's noise, to be sure of its frequency or that it's real, so the displacements are unsettled and may be far off, and the sums at 50 to 200 K are less sure than the rest.", "The remaining notes are on the crystal's structure and ground state.", "The ground state's bands, in r²SCAN+rVV10, touch or overlap only slightly, and that functional can close a real gap."]}, "run_times": {"this_property": ["r²SCAN+rVV10 single point (4 atoms, 1,728 k-points): 30 s on 4 vCPUs (Intel Xeon).", "r²SCAN+rVV10 single point, 19 runs: from 8 s (4 atoms, 3,840 k-points) to 45 s (8 atoms, 1,920 k-points) on 16 vCPUs, summing to 9.4 min.", "phonopy, phonon spectrum and thermal properties from given force constants (4 atoms): 1 s on 4 vCPUs (AMD EPYC).", "phonopy, phonon density of states from given force constants (4 atoms): 1 s on 4 vCPUs (AMD EPYC).", "phonopy, phonon dispersion from given force constants (4 atoms): 1 s on 4 vCPUs (AMD EPYC).", "Together these used 2.5 vCPU-hours."]}}